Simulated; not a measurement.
{"formula": "CuMg2Se3", "space_group": "P6_3/mcm", "property": "electric field gradients and quadrupole couplings", "method": {"name": "r²SCAN", "program": "dft", "known_error": "In our tests on 74 crystals, 83 quadrupole couplings of various elements lay typically 10% from the measured ones, and within 25% four times in five, though small ones can be far off."}, "notes": ["The gradients are for atoms at rest. Vzz is the tensor's principal value of largest size. A coupling is the size of eQVzz/h, for the isotope's tabulated quadrupole moment Q (Stone, IAEA, INDC(NDS)-0833, 2021)."], "caution": "Some of these results are doubtful; see the notes after them.", "structure": {"cell": {"a": 6.561, "c": 6.828}, "sites": [["Cu", "2a", 0, 0, 0.25], ["Mg", "4d", "1/3", "2/3", 0], ["Se", "6g", 0.3506, 0, 0.25]], "relaxed_in": "r²SCAN", "starting_structure": "a calculated one from the Alexandria database"}, "values": {"sites": {"Cu": {"Vzz_1e21_V_per_m2": 1.99, "asymmetry": 0.0, "Vzz_axis": "along c", "isotope": "63Cu", "quadrupole_coupling_size_MHz": 10.6, "highest_NQR_line_MHz": 5.29}, "Mg": {"Vzz_1e21_V_per_m2": -0.46, "asymmetry": 0.0, "isotope": "25Mg", "quadrupole_coupling_size_MHz": 2.21, "highest_NQR_line_MHz": 0.663}, "Se": {"Vzz_1e21_V_per_m2": -9.39, "asymmetry": 0.04}}}, "ground_state": {"method": "r²SCAN", "program": "dft", "energy_above_hull_meV_per_atom": 112, "magnetic_order": "none"}, "notes_on_the_results": {"notes": ["By Löwdin's projections, Cu's d orbitals hold 9.68 electrons, and dxy + dx²−y² − (dxz + dyz)/2 − dz² is −0.23, with z along the axis of Vzz. These counts move charge from anions to cations, so they compare only between sites with like neighbours, and to about 0.03 electron. A positive imbalance makes Vzz more positive, but uneven p orbitals, which aren't counted, often outweigh it.", "At Mg and Se, a coarser mesh of k-points may change the gradient by up to a quarter, or by 0.04 × 10²¹ V/m² where it is small."]}, "run_times": {"this_property": ["r²SCAN single point with electric field gradients (12 atoms, 10×10×10 k-mesh): 12 s on 16 vCPUs (AMD EPYC).", "r²SCAN single point with electric field gradients (12 atoms, 8×8×8 k-mesh): 27 s on 4 vCPUs (AMD EPYC).", "r²SCAN single point (12 atoms, 8×8×8 k-mesh): 35 s on 4 vCPUs (AMD EPYC).", "Together these used 7.3 vCPU-minutes."]}}